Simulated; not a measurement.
{"formula": "Co2Nb2O7", "space_group": "C2/m", "property": "lattice thermal conductivity", "of": {"temperature_K": 300}, "method": {"name": "harmonic phonons by finite displacements in r²SCAN+U", "program": "Our DFT code for the forces and phonopy 4.13 for the interpolation, with our own scripts for the force constants and sums", "known_error": "In our tests of r²SCAN, 11 of 136 crystals with a measured structure had an imaginary mode, and in 7 crystals whose lowest mode was at 20i to 73i cm⁻¹, VASP's lay within 9 cm⁻¹ of it."}, "notes": ["Wavevectors q are in the reciprocal axes of the conventional cell.", "The remaining notes are on the crystal's structure and ground state.", "In our tests on oxides, the gap in r²SCAN with a U missed measured ones by 0.5 eV on average, and was about as often too wide as too narrow.", "r²SCAN+U can choose the wrong magnetic order, or give one to a crystal that really has none."], "structure": {"cell": {"a": 6.656, "b": 8.522, "c": 5.285, "beta": 101.14}, "sites": [["Co", "4g", 0, 0.3108, 0], ["Nb", "4i", 0.2558, 0, 0.3997], ["O", "2c", 0, 0, 0.5], ["O", "4i", 0.4404, 0, 0.7295], ["O", "8j", 0.227, 0.1825, 0.2118]], "relaxed_in": "r²SCAN+U (U = 2.3 eV on Co)", "starting_structure": "a guess, made by putting other elements into a known structure and scaling its cell"}, "values": {"conductivity_W_per_m_K": null}, "ground_state": {"method": "r²SCAN+U", "program": "our DFT code", "energy_above_hull_meV_per_atom": 84, "magnetic_order": "antiferromagnetic"}, "notes_on_the_results": {"notes": ["No conductivity was calculated, since the Boltzmann equation needs every phonon to be real.", "There are imaginary modes at 6 of the 6 wavevectors that were calculated. The lowest calculated mode is 110i cm⁻¹ at q = (0, 0, 1/2). It has 46% of its kinetic energy on Co, 35% on O and 19% on Nb. So the crystal would distort at 0 K, unless zero-point motion prevents it. Heat can make such a structure stable, which harmonic phonons can't show."]}, "run_times": {"this_property": ["Our DFT code, r²SCAN+U single point, 90 runs (spin-polarised): from 15 s (22 atoms, 64 k-points) to 89 s (44 atoms, 32 k-points) on 16 vCPUs, summing to 62 min.", "Our DFT code, PBEsol+U single point, 4 runs (22 atoms, spin-polarised): from 7 s (20 k-points, light settings) to 10 s (36 k-points) on 4 vCPUs (AMD EPYC), summing to 35 s.", "Our DFT code, PBEsol+U single point (22 atoms, 126 k-points, spin-polarised): 22 s on 16 vCPUs (AMD EPYC).", "Our DFT code, PBEsol+U search for the lowest filling of the orbitals, 2 runs (22 atoms, 12 k-points, spin-polarised, light settings): 10 to 79 s each on 4 vCPUs (AMD EPYC).", "Our DFT code, PBEsol+U relaxation (22 atoms, 36 k-points, spin-polarised, 7 steps): 13 s on 16 vCPUs (AMD EPYC).", "Our DFT code, PBEsol+U single point with band energies, 2 runs (22 atoms, 126 k-points, spin-polarised): 9 s (bands at 20 k-points) and 28 s (bands at 99 k-points) on 16 vCPUs (AMD EPYC).", "Our DFT code, PBEsol+U DFPT permittivity and Born charges with their ground state (22 atoms, 48 k-points, 192-point k-mesh for the field's response in a reduced basis, spin-polarised): 3.3 min on 16 vCPUs (AMD EPYC).", "phonopy, phonon spectrum and thermal properties from given force constants (11 atoms): 3 s on 4 vCPUs (AMD EPYC).", "phonopy, phonon density of states from given force constants (11 atoms): 2 s on 4 vCPUs (AMD EPYC).", "Together these used 18 vCPU-hours."]}}